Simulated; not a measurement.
{"formula": "Mg15In4Ga", "space_group": "P4/mmm", "property": "Bader charges", "method": {"name": "r²SCAN, with Bader's analysis of the density", "program": "our DFT code", "known_error": "In our tests on over 100 crystals, our DFT code's and VASP's mean charges of an element differed by 0.01 e in the median, and by about 0.3 e at most, in perchlorates, where our DFT code's match a calculation with all the electrons."}, "notes": ["Sites are numbered by element in the order of the structure's list, and are given only where an element's atoms differ by 0.05 e or more.", "A Bader charge is not an oxidation state: in a salt it's usually smaller, and in an alloy it also counts how the atoms share the space.", "Our own script averages the atoms' charges, and gives any maximum of the density on a bond between two like atoms of a non-metal or metalloid to those atoms.", "Electrons between the atoms, as in an electride, count as an atom's unless the density has a maximum there."], "values": {"mean_charges_e": {"Mg": 1.12, "In": -3.35, "Ga": -3.42}, "charges_of_unlike_sites_e": {"Mg1": 0.7, "Mg2": 1.13, "Mg3": 1.15, "Mg4": 1.14, "Mg5": 1.18, "Mg6": 1.14, "In1": -3.28, "In2": -3.41}, "mean_basin_volumes_Å3": {"Mg": 10.9, "In": 55.4, "Ga": 50.8}}, "structure": {"cell": {"a": 4.439, "c": 22.141}, "sites": [["Mg", "1a", 0, 0, 0], ["Mg", "2e", 0, 0.5, 0.5], ["Mg", "2g", 0, 0, 0.1957], ["Mg", "2g", 0, 0, 0.3986], ["Mg", "4i", 0, 0.5, 0.0941], ["Mg", "4i", 0, 0.5, 0.2972], ["In", "2h", 0.5, 0.5, 0.1961], ["In", "2h", 0.5, 0.5, 0.3985], ["Ga", "1c", 0.5, 0.5, 0]], "relaxed_in": "r²SCAN", "starting_structure": "a calculated one from the Alexandria database"}, "ground_state": {"method": "r²SCAN", "program": "our DFT code", "energy_above_hull_meV_per_atom": 12, "magnetic_order": "none"}, "run_times": {"this_property": ["Our DFT code, r²SCAN single point with Bader charges (20 atoms, 484 k-points): 18 s on 16 vCPUs (AMD EPYC)."]}}